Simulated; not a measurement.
{"formula": "Fe3O4", "space_group": "Fd-3m", "property": "sound speeds, the Debye temperature, and rough estimates of the thermal conductivity", "method": {"name": "Christoffel's equation for sound, starting from the crystal as relaxed in revPBE+D3", "program": "dft", "run_in": "revPBE+D3", "by_quantity": ["Debye temperature, longitudinal speed of sound, transverse speed of sound: revPBE+D3, from the elastic constants"], "in_general": "The elastic constants, from strained cells in the ground state's own method, give the speeds and the Debye temperature. Cahill's model gives the conductivity of a glass, and Slack's formula a rough one for the crystal, with no scattering calculated and the anharmonicity guessed from Poisson's ratio. In our test on 51 measured crystals, with r²SCAN's elastic constants, Slack's was typically off by a factor of 2.6, either way. The ground state's own program gives the stresses. Our own scripts fit the elastic constants to them, and apply the published formulas.", "caveats": ["The ground state's runs didn't search the filling of the open d or f shell, so a state of lower energy, perhaps with a gap, may have been missed."]}, "caution": "Some of these results are doubtful; see the notes after them.", "values": {"longitudinal_sound_speed_of_a_polycrystal_in_km/s": 6.77, "shear_sound_speed_of_a_polycrystal_in_km/s": 3.16, "Debye_mean_of_the_sound_speeds_in_km/s": 3.56, "highest_sound_speed_in_any_direction_in_km/s": 6.86, "lowest_sound_speed_in_any_direction_in_km/s": 2.96, "acoustic_impedance_of_a_polycrystal_in_MRayl": 35.7, "Debye_temperature_from_the_elastic_constants_in_K": 485, "least_lattice_thermal_conductivity_at_300_K_by_Cahill's_model_in_W/(m_K)": 1.23, "lattice_thermal_conductivity_at_300_K_by_Slack's_formula_in_W/(m_K)": null}, "structure": {"origin_choice": 2, "cell": {"a": 8.358}, "sites": [["Fe", "8a", 0.125, 0.125, 0.125], ["Fe", "16d", 0.5, 0.5, 0.5], ["O", "32e", 0.2544, 0.2544, 0.2544]], "relaxed_in": "revPBE+D3", "starting_structure": "a measured one from the Crystallography Open Database"}, "notes_on_the_results": {"notes": ["Sound, from the elastic constants by the DFT code's revPBE+D3: in a polycrystal 6.77 km/s lengthwise and 3.16 in shear, from a bulk modulus of 171 GPa, a shear modulus of 52.7 GPa and a density of 5.27 g/cm³. Its acoustic impedance is 35.7 MRayl.", "The three waves' speeds in km/s are 6.64, 3.30 and 3.30 along a. Over all directions they range from 2.96 to 6.86.", "Debye temperature: 485 K, from a mean speed of 3.56 km/s, which is over the single crystal's directions and weights the slowest waves most.", "Cahill's model gives 1.23 W/(m K) at 300 K for the conductivity that its lattice would have as a glass, which is roughly the least that it could have.", "In revPBE+D3 it is a metal, whose electrons carry and scatter heat, so Slack's estimate is left out."], "on_the_method": {"caveats": ["D3's coefficients change steeply with this crystal's size, which may have given it a false cell, energy, modulus or magnetic order."]}}, "run_times": {"this_calculation": ["revPBE+D3 relaxation in a fixed cell for the elastic constants, 3 runs (14 atoms, 12×12×12 k-mesh, spin-polarised): from 24 s (1 step) to 4.7 min (5 steps) on 16 vCPUs, summing to 7.4 min."]}}